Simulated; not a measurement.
{"material": "amorphous SiO₂/largely crystalline HfO₂ with an oxide layer of 50% Al and 50% Ra", "family": "dipole layers between amorphous silica and largely crystalline hafnia", "design": {"dopant": "Ra", "codopant": "Al", "share": 50}, "added_cations_1e14_per_cm2": {"Al": 3.63, "Ra": 3.63}, "method": "Learned potentials made this structure. NEP89 quenched the two films, and PET-MAD relaxed them, and then, with every mass set to 25 u, melted the middle of the stack at 5000 K, held it at 3200 K for 4.5 ps, cooled it to 1400 K in 9 ps and then to 100 K, and relaxed it. r²SCAN at 500 eV (PAW, Γ point, dipole correction) then relaxed it for up to 12 steps, towards 0.12 eV/Å. Atoms tagged 0 stayed where the potentials put them, and those tagged 2 moved as one body. The undoped stacks' and crystalline oxides' values were calculated beforehand in the DFT code, with the same PAW files. A threshold shift is the vacuum step of a blank, which is the same stack with a layer of HfO₂, less this stack's.", "check_against_measurements": "This method missed its check: for six elements, differences between mean shifts were 0.32 V off, where 0.25 was allowed and predicting no change gives 0.44. That supports a large change's direction, and not its size. The other quantities are unchecked. Measured with Al alone, in other stacks: +40 mV for each 10¹⁴/cm² (Suarez-Segovia et al., IEEE Electron Device Letters), and +0.12 V for 0.56 nm of its oxide (Zheng et al., IEEE Transactions on Electron Devices, 2022). No measured shift was compared for Ra.", "limits": "There is no silicon channel, gate metal or fixed charge, and the layer was put at the interface by hand. The potentials have no explicit long-range electrostatics. PET-MAD's energies favour large dipoles more than r²SCAN's do, so it probably exaggerates differences between layers. The slab's free faces can set its gap. The melt's height is fixed by an assumed volume for each oxide, which the added thickness mostly repeats.", "note": "This is one small glass. Its step scatters from glass to glass by 0.6 to 1.2 V, depending on the layer, so only the mean of many is a prediction. A state's shares are as the DFT code divides it among the atoms, and another division would give other shares.", "zero_of_the_shifts": "The blank only adds HfO₂ to HfO₂, which should shift nothing, yet its vacuum step lies 0.26 ± 0.05 V from that of the stack with no layer, for an unknown cause. So the zero of these shifts is unsure by about that much, and those from the blank were mostly more negative than the measured ones.", "threshold_shift_of_all_cells_V": {"mean": -0.494, "standard_error": 0.077, "cells": 127, "mean_from_the_stack_with_no_layer": -0.227}, "r2SCAN": {"vacuum_step_hafnia_less_silica_eV": 0.483, "slab_gap_eV": 3.011, "highest_filled_state_shares": {"O": 0.95, "Si": 0.0, "Hf": 0.03, "Al": 0.0, "Ra": 0.02}, "lowest_empty_state_shares": {"O": 0.69, "Si": 0.2, "Hf": 0.01, "Al": 0.09, "Ra": 0.02}, "threshold_shift_V": -1.433, "largest_force_left_eV_per_angstrom": 0.082, "dopants": {"Al": {"effective_coordination_number": 3.87, "oxygen_bond_angstrom": 1.77, "share_of_its_oxygens_on_Si": 0.81, "share_of_its_oxygens_on_Hf": 0.19}, "Ra": {"effective_coordination_number": 5.68, "oxygen_bond_angstrom": 2.786, "share_of_its_oxygens_on_Si": 0.11, "share_of_its_oxygens_on_Hf": 0.84}}, "Si_O_Si_bridges": 42, "oxygens_on_one_Si": 12, "O_O_bonds": 0}, "structure_from_the_learned_potentials": {"cell_angstrom": [10.5, 10.5, 29.0], "elements": "O O O O Si O O Si O O O Si O O Si O O Si O O O O O O O O O O Si O Si O Si O O Si O Si O O O O Si O Si O O Si O O Si Si Si O O Si O O O O O Si Si O Si Si O Si Si Si O O O O O O O O O O Hf Hf Hf Hf Hf O Hf O O Hf Hf O O O O O O O O Hf O O O Hf Hf O Hf O O Hf Hf O Hf O O Hf O O O O O O Hf O O Hf Hf Hf O O Hf Hf Hf O Hf O O O O O O O O O Al O O Al O O Ra O O Ra O Ra O Al O O Ra Al", "tags": "010000101011000010001100101101100111011101101010101010001111111000110110212121212221211122121222221122121221111222212111122112112111222211111221111111111111111111", "positions_angstrom": [[1.927, 1.31, 7.551], [3.803, 9.808, 12.442], [3.949, 4.829, 5.78], [0.362, 1.265, 5.43], [1.901, 1.433, 5.918], [4.692, 8.739, 5.296], [3.279, 7.218, 13.031], [2.369, 4.428, 5.91], [0.122, 1.364, 12.356], [0.579, 6.617, 7.353], [0.216, 6.339, 12.063], [4.689, 6.232, 12.796], [9.398, 4.539, 7.131], [5.057, 4.369, 7.98], [8.849, 8.543, 5.975], [2.846, 0.21, 5.403], [9.666, 9.685, 11.458], [0.757, 1.27, 8.667], [10.086, 7.746, 5.254], [2.122, 8.178, 5.774], [6.429, 3.259, 10.416], [8.482, 5.093, 11.217], [7.41, 8.107, 5.342], [7.438, 3.297, 8.356], [6.079, 5.488, 9.876], [5.612, 6.641, 6.589], [4.807, 7.719, 9.144], [1.607, 8.541, 11.168], [5.364, 5.053, 6.549], [10.256, 3.799, 11.909], [3.146, 4.228, 11.406], [6.166, 9.104, 7.414], [8.04, 3.655, 6.879], [2.205, 3.048, 11.988], [0.143, 5.003, 9.526], [8.626, 7.534, 8.985], [9.86, 1.13, 7.863], [9.218, 0.503, 12.232], [5.358, 1.411, 11.81], [0.763, 2.359, 9.881], [2.357, 2.89, 5.356], [9.994, 7.892, 9.77], [5.924, 7.127, 10.116], [6.804, 4.389, 6.068], [0.755, 2.546, 11.492], [1.598, 4.3, 7.365], [2.884, 6.237, 16.113], [5.981, 8.136, 6.106], [3.886, 3.6, 10.12], [1.528, 5.65, 5.155], [5.12, 10.297, 11.546], [9.491, 1.085, 6.275], [5.272, 4.06, 9.508], [8.904, 10.156, 5.824], [3.611, 9.394, 7.602], [0.962, 7.053, 5.836], [4.25, 4.69, 12.512], [8.387, 5.977, 8.796], [5.372, 7.095, 11.622], [0.837, 10.33, 9.466], [7.298, 7.946, 9.89], [6.752, 2.208, 11.646], [3.561, 8.807, 13.724], [8.875, 8.168, 7.549], [4.966, 9.235, 8.492], [0.256, 5.11, 7.869], [2.414, 8.976, 14.831], [10.148, 5.263, 11.041], [3.306, 9.262, 6.002], [0.312, 9.14, 10.432], [5.04, 10.134, 9.888], [8.444, 2.309, 6.055], [2.585, 6.603, 23.783], [7.468, 8.276, 15.088], [2.581, 1.353, 23.786], [2.797, 10.136, 20.187], [6.083, 9.043, 23.842], [4.313, 3.848, 17.805], [4.33, 1.393, 21.832], [5.629, 6.483, 16.56], [9.584, 5.232, 22.312], [4.334, 2.646, 23.416], [0.834, 7.895, 23.413], [2.688, 5.131, 17.74], [7.832, 7.896, 23.413], [9.895, 8.1, 19.664], [0.587, 6.471, 19.725], [9.467, 10.443, 20.269], [7.832, 1.396, 21.831], [0.834, 2.645, 23.414], [1.016, 2.861, 19.702], [2.584, 9.043, 23.845], [3.793, 8.732, 17.954], [0.835, 4.117, 22.025], [0.829, 1.394, 21.83], [2.584, 3.794, 23.843], [9.582, 6.6, 23.784], [7.831, 6.645, 21.829], [2.179, 5.024, 20.069], [2.376, 8.098, 16.739], [6.082, 6.602, 23.784], [9.584, 3.791, 23.837], [7.596, 5.066, 17.798], [2.586, 10.482, 22.317], [0.849, 9.704, 19.493], [6.083, 1.353, 23.786], [6.083, 5.232, 22.313], [8.713, 4.729, 14.495], [4.976, 8.704, 14.525], [7.914, 8.831, 19.618], [4.549, 3.819, 19.801], [7.833, 9.368, 22.026], [6.083, 10.482, 22.316], [9.584, 9.04, 23.837], [6.084, 3.794, 23.84], [7.918, 1.256, 19.628], [4.331, 6.643, 21.827], [5.965, 7.999, 19.818], [6.408, 10.471, 20.197], [9.428, 2.724, 20.034], [6.223, 5.177, 20.142], [4.333, 4.116, 22.026], [4.333, 7.894, 23.414], [8.697, 0.256, 13.731], [0.889, 1.127, 18.754], [7.834, 2.646, 23.414], [6.871, 9.973, 14.229], [7.96, 4.08, 19.445], [4.333, 9.366, 22.027], [8.066, 10.272, 18.214], [6.171, 6.473, 18.422], [3.93, 8.139, 19.975], [9.585, 10.481, 22.314], [0.837, 9.368, 22.027], [2.584, 5.231, 22.313], [7.833, 4.118, 22.025], [7.78, 7.608, 18.091], [1.136, 6.632, 17.786], [6.216, 2.702, 19.792], [9.509, 5.291, 20.151], [6.286, 0.893, 15.333], [9.584, 1.349, 23.786], [0.832, 6.642, 21.829], [3.034, 2.557, 19.865], [7.727, 4.595, 9.59], [2.463, 5.596, 10.961], [0.93, 9.304, 17.478], [1.838, 6.98, 11.794], [1.971, 7.902, 19.937], [8.099, 1.334, 11.333], [9.745, 0.948, 16.55], [4.078, 6.263, 18.949], [1.14, 3.824, 17.937], [6.354, 3.6, 15.72], [6.393, 9.659, 12.281], [4.443, 0.765, 18.328], [7.186, 3.147, 12.876], [5.972, 7.359, 15.169], [5.706, 6.103, 13.988], [7.98, 2.471, 17.976], [9.335, 6.593, 16.204], [8.559, 4.229, 12.902]]}, "structure_after_r2SCAN": {"cell_angstrom": [10.5, 10.5, 29.0], "elements": "O O O O Si O O Si O O O Si O O Si O O Si O O O O O O O O O O Si O Si O Si O O Si O Si O O O O Si O Si O O Si O O Si Si Si O O Si O O O O O Si Si O Si Si O Si Si Si O O O O O O O O O O Hf Hf Hf Hf Hf O Hf O O Hf Hf O O O O O O O O Hf O O O Hf Hf O Hf O O Hf Hf O Hf O O Hf O O O O O O Hf O O Hf Hf Hf O O Hf Hf Hf O Hf O O O O O O O O O Al O O Al O O Ra O O Ra O Ra O Al O O Ra Al", "tags": "010000101011000010001100101101100111011101101010101010001111111000110110212121212221211122121222221122121221111222212111122112112111222211111221111111111111111111", "positions_angstrom": [[1.927, 1.31, 7.551], [3.939, 9.782, 12.38], [3.949, 4.829, 5.78], [0.362, 1.265, 5.43], [1.901, 1.433, 5.918], [4.692, 8.739, 5.296], [3.378, 7.18, 12.968], [2.369, 4.428, 5.91], [0.22, 1.358, 12.29], [0.579, 6.617, 7.353], [0.32, 6.364, 12.006], [4.798, 6.202, 12.768], [9.398, 4.539, 7.131], [5.057, 4.369, 7.98], [8.849, 8.543, 5.975], [2.846, 0.21, 5.403], [9.722, 9.682, 11.481], [0.757, 1.27, 8.667], [10.086, 7.746, 5.254], [2.122, 8.178, 5.774], [6.518, 3.315, 10.441], [8.557, 5.121, 11.202], [7.41, 8.107, 5.342], [7.438, 3.297, 8.356], [6.124, 5.502, 9.825], [5.612, 6.641, 6.589], [4.812, 7.716, 9.12], [1.672, 8.534, 11.12], [5.364, 5.053, 6.549], [10.34, 3.811, 11.853], [3.213, 4.22, 11.353], [6.166, 9.104, 7.414], [8.04, 3.655, 6.879], [2.283, 3.036, 11.944], [0.179, 5.009, 9.501], [8.656, 7.538, 8.993], [9.86, 1.13, 7.863], [9.285, 0.536, 12.212], [5.456, 1.432, 11.745], [0.806, 2.388, 9.835], [2.357, 2.89, 5.356], [10.023, 7.918, 9.753], [5.946, 7.133, 10.086], [6.804, 4.389, 6.068], [0.828, 2.56, 11.454], [1.598, 4.3, 7.365], [3.503, 6.321, 15.974], [5.981, 8.136, 6.106], [3.966, 3.552, 10.088], [1.528, 5.65, 5.155], [5.247, 10.312, 11.52], [9.491, 1.085, 6.275], [5.347, 4.05, 9.5], [8.904, 10.156, 5.824], [3.611, 9.394, 7.602], [0.962, 7.053, 5.836], [4.321, 4.69, 12.428], [8.435, 5.98, 8.79], [5.416, 7.113, 11.579], [0.842, 10.34, 9.462], [7.316, 7.955, 9.849], [6.855, 2.227, 11.646], [3.738, 8.761, 13.655], [8.875, 8.168, 7.549], [4.966, 9.235, 8.492], [0.256, 5.11, 7.869], [2.607, 8.995, 14.744], [10.225, 5.276, 11.028], [3.306, 9.262, 6.002], [0.353, 9.144, 10.446], [5.107, 10.149, 9.851], [8.444, 2.309, 6.055], [3.201, 6.656, 23.604], [7.66, 8.239, 14.928], [3.197, 1.406, 23.606], [3.399, 10.174, 20.012], [6.699, 9.096, 23.662], [4.941, 3.904, 17.768], [4.946, 1.446, 21.652], [6.238, 6.261, 16.423], [10.2, 5.284, 22.132], [4.949, 2.699, 23.236], [1.45, 7.948, 23.234], [3.314, 5.174, 17.624], [8.448, 7.949, 23.234], [10.414, 8.126, 19.45], [1.145, 6.559, 19.531], [10.076, 10.479, 20.104], [8.448, 1.448, 21.651], [1.449, 2.698, 23.235], [1.635, 2.93, 19.534], [3.2, 9.096, 23.666], [4.344, 8.856, 17.708], [1.451, 4.17, 21.846], [1.445, 1.447, 21.65], [3.2, 3.847, 23.664], [10.198, 6.653, 23.604], [8.446, 6.698, 21.649], [2.742, 5.06, 19.829], [2.847, 8.113, 16.669], [6.697, 6.655, 23.604], [10.199, 3.844, 23.657], [8.25, 5.193, 17.756], [3.202, 10.534, 22.137], [1.422, 9.776, 19.332], [6.699, 1.406, 23.606], [6.699, 5.285, 22.133], [8.997, 4.799, 14.405], [5.161, 8.565, 14.402], [8.453, 8.904, 19.392], [5.193, 3.623, 19.744], [8.449, 9.421, 21.846], [6.699, 10.535, 22.136], [10.2, 9.093, 23.657], [6.7, 3.846, 23.661], [8.579, 1.304, 19.414], [4.947, 6.696, 21.647], [6.523, 8.029, 19.697], [7.058, 10.5, 19.992], [10.06, 2.767, 19.904], [6.756, 5.157, 19.985], [4.949, 4.169, 21.847], [4.949, 7.947, 23.234], [8.768, 0.367, 13.708], [1.489, 1.175, 18.608], [8.45, 2.699, 23.235], [7.004, 9.948, 14.224], [8.588, 4.129, 19.333], [4.949, 9.419, 21.847], [8.742, 10.367, 17.999], [6.698, 6.485, 18.31], [4.507, 8.287, 19.764], [10.201, 10.534, 22.134], [1.453, 9.421, 21.848], [3.2, 5.284, 22.134], [8.449, 4.171, 21.845], [8.159, 7.767, 17.838], [1.645, 6.6, 17.58], [6.893, 2.661, 19.62], [10.144, 5.312, 20.004], [6.257, 0.74, 15.381], [10.2, 1.402, 23.607], [1.448, 6.695, 21.65], [3.596, 2.533, 19.759], [7.781, 4.606, 9.614], [2.516, 5.573, 10.878], [1.403, 9.341, 17.344], [1.952, 6.974, 11.745], [2.54, 7.96, 19.679], [8.206, 1.378, 11.266], [10.56, 1.175, 16.442], [4.607, 6.467, 18.723], [1.837, 3.76, 17.707], [6.956, 3.599, 15.846], [6.542, 9.706, 12.222], [5.11, 0.798, 17.951], [7.302, 3.148, 12.876], [6.231, 7.235, 15.058], [5.917, 6.021, 13.844], [8.674, 2.6, 17.815], [9.718, 6.763, 16.075], [8.625, 4.274, 12.883]]}, "run_times": ["melt and quench of 2 cells with the learned potential PET-MAD, 64 runs (162 atoms): 1,942 to 4,843 s each on 4 vCPUs (AMD EPYC, Intel Xeon).", "r²SCAN relaxation, 128 runs (162 atoms): 213 to 3,487 s each on 16 vCPUs (AMD EPYC, Intel Xeon).", "HSE06 single point, 4 runs (162 atoms): 489 to 642 s each on 16 vCPUs (AMD EPYC)."]}